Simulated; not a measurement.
{"formula": "Y3MnAlS7", "space_group": "P6_3", "property": "orbital make-up of the electronic states", "method": {"name": "r²SCAN, with Löwdin's projections of the states", "program": "our DFT code", "known_error": "In our tests on 61 crystals, our DFT code and VASP agreed within 0.05 eV on a centre and 1 point on a share nine times in ten, but another choice of orbitals often changes a share by 10 to 60% of itself, and typically moves a centre by 0.1 eV, or by 0.3 for an early metal's d and 0.7 for a metal's p."}, "notes": ["Our DFT code projects the states on free atoms' orbitals, made orthogonal by Löwdin's method, and our own script averages over energy, so counts and shares are approximate.", "A shell's centre is the mean energy of the middle 80% of its filled states, over all its element's atoms, and its marks are the means around their 10% and 90% points. Its count includes its share of the bonds, so a formally empty shell has one too.", "Energies are from the valence-band top, and states are counted down to −12 eV, or −17 for Y 4d, Al 3p and S 3p. A shell may have gaps between its marks, so its centre is a mean and needn't be a level. Weight in a distant band can pull a mark far out, and the centre too.", "The shares of the highest filled and the lowest empty state are means over any states that are degenerate with them. Those within 0.3 eV can differ, since a flatter band nearby can outweigh that state.", "The rest of the states lies in shells that aren't named, such as most elements' outer s, or in no orbital, as between the atoms. Most metals' empty p shells aren't projected on, so their neighbours' counts and shares take in part of that weight.", "The d shell of Y is wide enough to take in part of the neighbours' states, so its weight in the filled states can be too high.", "The remaining notes are on the crystal's structure and ground state.", "r²SCAN can choose the wrong magnetic order, or give one to a crystal that really has none."], "caution": "The crystal's structure or ground state is in some doubt; see the notes after the results.", "structure": {"cell": {"a": 9.683, "c": 6.148}, "sites": [["Y", "6c", 0.1514, 0.3799, 0], ["Mn", "2a", 0, 0, 0.3217], ["Al", "2b", "1/3", "2/3", 0.4241], ["S", "2b", "1/3", "2/3", 0.7875], ["S", "6c", 0.0934, 0.5733, 0.2679], ["S", "6c", 0.1043, 0.2425, 0.5876]], "relaxed_in": "r²SCAN", "starting_structure": "a calculated one from the Materials Project"}, "values": {"filled_shells": {"Y 4d": {"electrons_per_atom": 1.7, "centre_eV": null, "lower_mark_eV": null, "upper_mark_eV": -1.6}, "Mn 3d": {"electrons_per_atom": 5.3, "centre_eV": -2.72, "lower_mark_eV": -4.4, "upper_mark_eV": -0.6}, "Al 3p": {"electrons_per_atom": 1.6, "centre_eV": null, "lower_mark_eV": null, "upper_mark_eV": -2.3}, "S 3p": {"electrons_per_atom": 4.8, "centre_eV": -2.87, "lower_mark_eV": -4.8, "upper_mark_eV": -1.3}}, "shares_within_0.3_eV_of_the_valence_band_top_percent": {"S 3p": 56, "Mn 3d": 33, "Y 4d": 6, "the rest": 4}, "shares_within_0.3_eV_of_the_conduction_band_bottom_percent": {"Y 4d": 43, "Mn 3d": 41, "S 3p": 7, "the rest": 9}, "shares_of_the_highest_filled_state_percent": {"S 3p": 62, "Mn 3d": 30, "Y 4d": 5, "the rest": 3}, "shares_of_the_lowest_empty_state_percent": {"Y 4d": 47, "Mn 3d": 37, "S 3p": 6, "the rest": 10}}, "ground_state": {"method": "r²SCAN", "program": "our DFT code", "energy_above_hull_meV_per_atom": 12, "magnetic_order": "antiferromagnetic"}, "notes_on_the_results": {"notes": ["Part of Y 4d lies far down, among the s bands, which pull its lower mark down to −12.4 eV, and can pull its centre too, which comes out at −4.11 eV, so neither is given as a value.", "Part of Al 3p lies far down, among the s bands, which pull its lower mark down to −12.8 eV, and can pull its centre too, which comes out at −7.22 eV, so neither is given as a value.", "The remaining notes are on the crystal's structure and ground state.", "Without a U, the gap in r²SCAN of a compound with moments on an open d shell can be several times too narrow."]}, "run_times": {"this_property": ["Our DFT code, r²SCAN single point with density of states (24 atoms, 36 k-points, 441-point k-mesh for the density of states, spin-polarised): 2.6 min on 16 vCPUs (AMD EPYC)."]}}